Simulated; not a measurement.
{"material": "monolayer PtSe₂ on Ti(10-11)", "family": "contacts to monolayer semiconductors", "design": {"channel": "PtSe2", "contact": "Ti", "face": "(10-11)"}, "system": "monolayer PtSe₂ on Ti(10-11)", "channel": "PtSe₂", "contact": "Ti", "contact_structure": "hcp", "contact_face": "(10-11)", "method": "One unstrained sheet on a slab of the contact, relaxed in r²SCAN+rVV10 by our DFT code, with 0.1 eV of Gaussian smearing, from a structure that the learned potential PET-MAD had chosen and relaxed. The free sheet's HSE06 band edges, with spin–orbit shifts from r²SCAN in VASP, are placed by the electrostatic potential at the sheet's innermost atoms. The values are the cells' weighted mean.", "check_against_measurements": {"summary": "Against published spectra of 18 monolayers on clean conductors (such as those of Bruix et al.), hole barriers were 0.20 eV off (root mean square, and 0.64 at worst), and the change from one channel to another 0.13 eV off, while three monolayer transistors' electron barriers (Xing et al. and Liu et al.) were 0.16 to 0.63 eV under the calculated ones. The change from one contact to another is much less sure: in those spectra it was 0.23 eV off, no better than predicting no change (0.20), and in devices, mostly of thicker flakes that were calculated as one sheet, it was 0.34 eV off against 0.42, a gain that rests on one laboratory's series, with only 5 of 14 large calculated changes measured at half their size or more. One more measured contact gave no result, as its relaxation didn't settle. A later comparison, with one spectrum each of MoSSe, WSSe, PtTe₂, phosphorene, arsenene and PbI₂ (such as that of Sakano et al.), was worse: their hole barriers were 0.38 eV off (0.73 for phosphorene), and a change of channel 0.41 eV, against 0.73 for predicting none. Beyond those, only the dichalcogenides of Mo and W, PtSe₂, InSe and GaSe were compared. The other properties, the metallic compounds and most of the other contacts weren't.", "properties": {"electron barrier": {"bar": "missed, with an error of 0.23 eV in a change of contact in spectra, against 0.20 for predicting no change, though it met the bar in devices and, over all the spectra, for a change of channel", "least_change_taken_as_resolved": "0.45 eV"}, "hole barrier": {"bar": "missed, with an error of 0.23 eV in a change of contact in spectra, against 0.20 for predicting no change, though it met the bar in devices and, over all the spectra, for a change of channel", "least_change_taken_as_resolved": "0.45 eV"}}, "failed": {"a barrier's change between two contacts, against spectra": "an error in a change of 0.23 eV, against a bar of 0.40 and 0.20 for predicting no change, though it beat that against devices"}}, "limits": "This is an ideal, clean and static contact to an undoped sheet, unlike a metal that is evaporated straight onto one. The free sheet's edges are moved rigidly, which leaves out the contact's screening of the gap and the mixing of their states. Barriers read from transistors can be far lower. Only pure Fe, Co and Ni have spin, and no charge density wave is looked for, though a contact's free top layer can relax into one. The sheet can shift one thin slab's work function by up to about 0.3 eV.", "caution": "Some of these results are doubtful; see the notes after them.", "definitions": "The electron barrier is the sheet's conduction edge less the Fermi level, and the hole barrier the Fermi level less its valence edge. The spacing is between the two facing planes of atoms. The work of separation parts the two without letting either relax.", "free_sheet": {"structure": "1T", "lattice_A": [3.684, 3.684], "ionisation_energy_eV": 5.874, "electron_affinity_eV": 4.133}, "values": {"electron_barrier_eV": 1.673, "hole_barrier_eV": 0.068, "work_function_of_slab_underside_eV": 4.236, "vacuum_level_change_on_adding_sheet_eV": 0.904, "rigid_work_of_separation_J_per_m2": 5.696, "spacing_between_outer_planes_A": 1.467}, "cells": [{"contact_thickness": "8 planes", "contact_strains": [0.0096, -0.0306], "area_A2": 211.62, "weight": 0.5, "values": {"electron_barrier_eV": 1.703, "hole_barrier_eV": 0.038, "work_function_of_slab_underside_eV": 4.237, "vacuum_level_change_on_adding_sheet_eV": 0.907, "rigid_work_of_separation_J_per_m2": 5.956, "spacing_between_outer_planes_A": 1.425}, "largest_force_eV_per_A": 0.026, "structure_from_learned_potential": {"cell_A": [[11.053, 0.0, 0.0], [0.0, 19.145, 0.0], [0.0, 0.0, 26.667]], "symbols": ["Pt", "Se", "Se", "Pt", "Se", "Se", "Pt", "Se", "Se", "Pt", "Se", "Se", "Pt", "Se", "Se", "Pt", "Se", "Se", "Pt", "Se", "Se", "Pt", "Se", "Se", "Pt", "Se", "Se", "Pt", "Se", "Se", "Pt", "Se", "Se", "Pt", "Se", "Se", "Pt", "Se", "Se", "Pt", "Se", "Se", "Pt", "Se", "Se", "Pt", "Se", "Se", "Pt", "Se", "Se", "Pt", "Se", "Se", "Ti", "Ti", "Ti", "Ti", "Ti", "Ti", "Ti", "Ti", "Ti", "Ti", "Ti", "Ti", "Ti", "Ti", "Ti", "Ti", "Ti", "Ti", "Ti", "Ti", "Ti", "Ti", "Ti", "Ti", "Ti", "Ti", "Ti", "Ti", "Ti", "Ti", "Ti", "Ti", "Ti", "Ti", "Ti", "Ti", "Ti", "Ti", "Ti", "Ti", "Ti", "Ti", "Ti", "Ti", "Ti", "Ti", "Ti", "Ti", "Ti", "Ti", "Ti", "Ti", "Ti", "Ti", "Ti", "Ti", "Ti", "Ti", "Ti", "Ti", "Ti", "Ti", "Ti", "Ti", "Ti", "Ti", "Ti", "Ti", "Ti", "Ti", "Ti", "Ti", "Ti", "Ti", "Ti", "Ti", "Ti", "Ti", "Ti", "Ti", "Ti", "Ti", "Ti", "Ti", "Ti", "Ti", "Ti", "Ti", "Ti", "Ti", "Ti", "Ti", "Ti", "Ti", "Ti", "Ti", "Ti", "Ti", "Ti", "Ti", "Ti", "Ti", "Ti", "Ti", "Ti", "Ti", "Ti", "Ti", "Ti", "Ti", "Ti", "Ti"], "positions_A": [[10.505, 18.952, 17.118], [10.606, 21.262, 18.195], [12.304, 20.732, 15.126], [14.135, 18.906, 17.221], [14.235, 21.005, 18.532], [15.747, 20.066, 15.673], [12.53, 22.328, 17.178], [12.536, 24.419, 18.581], [14.459, 23.356, 15.728], [10.584, 25.45, 17.61], [9.877, 27.392, 18.869], [12.854, 26.669, 15.538], [17.951, 18.564, 18.672], [17.358, 20.864, 19.052], [19.954, 20.116, 15.651], [16.073, 22.045, 17.229], [16.121, 24.158, 18.643], [17.826, 23.145, 15.807], [14.427, 25.414, 17.262], [14.438, 27.384, 18.688], [16.223, 26.463, 15.622], [12.112, 27.835, 18.248], [12.28, 29.773, 19.667], [14.361, 29.776, 15.784], [10.909, 31.627, 18.788], [10.484, 34.023, 18.746], [12.097, 32.75, 15.114], [19.947, 22.261, 16.772], [19.746, 24.033, 18.442], [22.3, 23.836, 15.189], [17.864, 25.286, 17.275], [17.764, 27.458, 18.598], [19.707, 26.094, 15.813], [16.023, 28.778, 17.477], [16.029, 30.872, 18.848], [17.8, 29.337, 15.548], [13.621, 31.608, 18.732], [13.99, 33.931, 18.548], [16.238, 32.847, 15.6], [12.18, 34.858, 17.117], [12.288, 37.086, 18.447], [14.108, 35.923, 15.816], [19.509, 28.724, 17.426], [19.654, 30.814, 18.902], [21.428, 29.205, 15.795], [17.916, 31.818, 17.479], [17.679, 33.94, 18.698], [19.75, 32.311, 15.605], [15.992, 34.862, 17.156], [15.818, 36.801, 18.681], [18.021, 36.525, 15.716], [19.481, 35.407, 18.722], [20.231, 37.592, 19.312], [21.425, 36.016, 15.677], [10.244, 2.684, 14.11], [5.883, -0.316, 13.915], [9.411, 5.726, 13.814], [4.92, 2.971, 13.987], [-0.011, -0.327, 14.125], [8.633, 8.773, 14.116], [3.846, 6.022, 13.955], [7.844, 11.533, 13.831], [3.06, 8.896, 13.914], [7.002, 13.905, 13.842], [1.119, 11.571, 16.856], [5.662, 15.96, 14.273], [2.107, 11.654, 13.797], [0.995, 16.076, 13.965], [2.072, 3.524, 13.643], [8.362, 0.668, 13.296], [1.148, 6.268, 13.503], [7.642, 3.415, 13.558], [3.045, 0.754, 13.654], [0.34, 8.952, 13.675], [6.67, 6.042, 13.885], [10.506, 11.687, 13.863], [5.833, 8.802, 13.629], [9.808, 14.401, 13.66], [4.916, 11.603, 13.904], [8.632, 17.018, 13.783], [3.421, 14.222, 13.826], [3.462, 17.154, 13.445], [0.791, 1.684, 11.69], [7.107, 18.093, 11.69], [0.002, 4.418, 11.69], [6.318, 1.684, 11.69], [1.581, 18.093, 11.69], [10.265, 7.154, 11.69], [5.528, 4.418, 11.69], [9.476, 9.888, 11.69], [4.739, 7.154, 11.69], [8.686, 12.623, 11.69], [3.949, 9.888, 11.69], [7.897, 15.358, 11.69], [3.16, 12.623, 11.69], [2.37, 15.358, 11.69], [3.555, 2.42, 11.459], [9.871, 18.83, 11.459], [2.765, 5.155, 11.459], [9.081, 2.42, 11.459], [4.344, 18.83, 11.459], [1.976, 7.89, 11.459], [8.292, 5.155, 11.459], [1.186, 10.625, 11.459], [7.502, 7.89, 11.459], [0.397, 13.36, 11.459], [6.713, 10.625, 11.459], [10.66, 16.095, 11.459], [5.923, 13.36, 11.459], [5.134, 16.095, 11.459], [2.372, 0.632, 9.424], [8.688, 17.042, 9.424], [1.582, 3.367, 9.424], [7.898, 0.632, 9.424], [3.161, 17.042, 9.424], [0.793, 6.102, 9.424], [7.109, 3.367, 9.424], [0.003, 8.837, 9.424], [6.319, 6.102, 9.424], [10.267, 11.572, 9.424], [5.53, 8.837, 9.424], [9.477, 14.307, 9.424], [4.74, 11.572, 9.424], [3.951, 14.307, 9.424], [5.135, 1.368, 9.067], [0.398, 17.778, 9.067], [4.346, 4.103, 9.067], [10.662, 1.368, 9.067], [5.925, 17.778, 9.067], [3.556, 6.838, 9.067], [9.872, 4.103, 9.067], [2.767, 9.573, 9.067], [9.083, 6.838, 9.067], [1.977, 12.308, 9.067], [8.293, 9.573, 9.067], [1.188, 15.043, 9.067], [7.504, 12.308, 9.067], [6.714, 15.043, 9.067], [3.952, 18.725, 7.283], [10.268, 15.99, 7.283], [3.163, 2.316, 7.283], [9.479, 18.725, 7.283], [4.742, 15.99, 7.283], [2.373, 5.05, 7.283], [8.689, 2.316, 7.283], [1.584, 7.785, 7.283], [7.9, 5.05, 7.283], [0.794, 10.52, 7.283], [7.11, 7.785, 7.283], [0.005, 13.255, 7.283], [6.321, 10.52, 7.283], [5.531, 13.255, 7.283], [6.716, 0.317, 7.0], [1.979, 16.727, 7.0], [5.926, 3.052, 7.0], [1.189, 0.317, 7.0], [7.505, 16.727, 7.0], [5.137, 5.787, 7.0], [0.4, 3.052, 7.0], [4.347, 8.522, 7.0], [10.664, 5.787, 7.0], [3.558, 11.257, 7.0], [9.874, 8.522, 7.0], [2.768, 13.992, 7.0], [9.084, 11.257, 7.0], [8.295, 13.992, 7.0]]}, "structure_after_dft": {"cell_A": [[11.053, 0.0, 0.0], [0.0, 19.145, 0.0], [0.0, 0.0, 26.667]], "symbols": ["Pt", "Se", "Se", "Pt", "Se", "Se", "Pt", "Se", "Se", "Pt", "Se", "Se", "Pt", "Se", "Se", "Pt", "Se", "Se", "Pt", "Se", "Se", "Pt", "Se", "Se", "Pt", "Se", "Se", "Pt", "Se", "Se", "Pt", "Se", "Se", "Pt", "Se", "Se", "Pt", "Se", "Se", "Pt", "Se", "Se", "Pt", "Se", "Se", "Pt", "Se", "Se", "Pt", "Se", "Se", "Pt", "Se", "Se", "Ti", "Ti", "Ti", "Ti", "Ti", "Ti", "Ti", "Ti", "Ti", "Ti", "Ti", "Ti", "Ti", "Ti", "Ti", "Ti", "Ti", "Ti", "Ti", "Ti", "Ti", "Ti", "Ti", "Ti", "Ti", "Ti", "Ti", "Ti", "Ti", "Ti", "Ti", "Ti", "Ti", "Ti", "Ti", "Ti", "Ti", "Ti", "Ti", "Ti", "Ti", "Ti", "Ti", "Ti", "Ti", "Ti", "Ti", "Ti", "Ti", "Ti", "Ti", "Ti", "Ti", "Ti", "Ti", "Ti", "Ti", "Ti", "Ti", "Ti", "Ti", "Ti", "Ti", "Ti", "Ti", "Ti", "Ti", "Ti", "Ti", "Ti", "Ti", "Ti", "Ti", "Ti", "Ti", "Ti", "Ti", "Ti", "Ti", "Ti", "Ti", "Ti", "Ti", "Ti", "Ti", "Ti", "Ti", "Ti", "Ti", "Ti", "Ti", "Ti", "Ti", "Ti", "Ti", "Ti", "Ti", "Ti", "Ti", "Ti", "Ti", "Ti", "Ti", "Ti", "Ti", "Ti", "Ti", "Ti", "Ti", "Ti", "Ti", "Ti"], "positions_A": [[10.883, 19.167, 17.236], [10.816, 21.35, 18.534], [12.665, 20.246, 15.685], [14.381, 18.956, 17.177], [14.342, 21.134, 18.543], [15.964, 20.14, 15.672], [12.605, 22.379, 17.198], [12.553, 24.366, 18.661], [14.486, 23.311, 15.669], [10.603, 25.699, 18.665], [9.602, 27.668, 19.636], [12.891, 26.544, 15.479], [18.339, 18.556, 18.332], [18.031, 20.94, 18.579], [20.382, 20.491, 15.656], [16.239, 22.1, 17.204], [16.159, 24.215, 18.521], [18.094, 23.154, 15.875], [14.353, 25.386, 17.225], [14.261, 27.153, 18.926], [16.25, 26.355, 15.653], [11.959, 27.861, 19.097], [12.588, 30.096, 20.06], [14.844, 29.567, 15.511], [11.455, 31.63, 18.64], [10.762, 33.989, 18.475], [12.334, 33.047, 14.899], [19.925, 22.249, 17.362], [19.7, 24.241, 18.776], [22.285, 23.555, 15.385], [17.964, 25.356, 17.274], [17.613, 27.396, 18.705], [19.811, 26.148, 15.772], [15.674, 29.026, 18.466], [16.702, 31.056, 19.149], [18.34, 29.142, 15.697], [14.242, 31.356, 18.716], [14.168, 33.708, 18.342], [16.343, 32.849, 15.48], [12.446, 34.821, 16.912], [12.618, 36.921, 18.392], [14.414, 35.963, 15.726], [19.327, 28.964, 18.052], [20.263, 30.982, 18.959], [22.41, 29.658, 15.735], [18.43, 31.687, 17.532], [17.976, 33.904, 18.477], [19.926, 32.207, 15.477], [16.242, 34.816, 17.037], [16.143, 36.816, 18.456], [18.414, 36.999, 15.385], [19.762, 35.396, 18.384], [20.561, 37.51, 19.092], [21.637, 36.281, 15.645], [10.25, 2.821, 13.776], [5.742, -0.233, 13.752], [9.476, 5.633, 13.857], [4.9, 2.91, 13.947], [0.106, -0.011, 13.918], [8.55, 8.587, 13.875], [3.84, 5.954, 13.88], [7.799, 11.382, 13.777], [3.009, 8.793, 13.747], [7.172, 13.898, 13.784], [2.063, 10.276, 17.582], [5.901, 16.098, 14.411], [2.083, 11.594, 13.924], [1.094, 16.222, 13.905], [1.968, 3.34, 13.696], [8.263, 0.644, 13.543], [1.075, 6.027, 13.578], [7.57, 3.432, 13.496], [2.974, 0.704, 13.637], [0.325, 8.918, 13.736], [6.752, 6.1, 13.887], [10.434, 11.712, 13.74], [5.736, 8.915, 13.861], [9.983, 14.465, 13.562], [4.941, 11.753, 13.706], [8.969, 17.021, 13.602], [3.619, 14.329, 13.64], [3.573, 17.186, 13.321], [0.791, 1.684, 11.623], [7.107, 18.093, 11.623], [0.002, 4.418, 11.623], [6.318, 1.684, 11.623], [1.581, 18.093, 11.623], [10.265, 7.154, 11.623], [5.528, 4.418, 11.623], [9.476, 9.888, 11.623], [4.739, 7.154, 11.623], [8.686, 12.623, 11.623], [3.949, 9.888, 11.623], [7.897, 15.358, 11.623], [3.16, 12.623, 11.623], [2.37, 15.358, 11.623], [3.555, 2.42, 11.416], [9.871, 18.83, 11.416], [2.765, 5.155, 11.416], [9.081, 2.42, 11.416], [4.344, 18.83, 11.416], [1.976, 7.89, 11.416], [8.292, 5.155, 11.416], [1.186, 10.625, 11.416], [7.502, 7.89, 11.416], [0.397, 13.36, 11.416], [6.713, 10.625, 11.416], [10.66, 16.095, 11.416], [5.923, 13.36, 11.416], [5.134, 16.095, 11.416], [2.372, 0.632, 9.398], [8.688, 17.042, 9.398], [1.582, 3.367, 9.398], [7.898, 0.632, 9.398], [3.161, 17.042, 9.398], [0.793, 6.102, 9.398], [7.109, 3.367, 9.398], [0.003, 8.837, 9.398], [6.319, 6.102, 9.398], [10.267, 11.572, 9.398], [5.53, 8.837, 9.398], [9.477, 14.307, 9.398], [4.74, 11.572, 9.398], [3.951, 14.307, 9.398], [5.135, 1.368, 9.106], [0.398, 17.778, 9.106], [4.346, 4.103, 9.106], [10.662, 1.368, 9.106], [5.925, 17.778, 9.106], [3.556, 6.838, 9.106], [9.872, 4.103, 9.106], [2.767, 9.573, 9.106], [9.083, 6.838, 9.106], [1.977, 12.308, 9.106], [8.293, 9.573, 9.106], [1.188, 15.043, 9.106], [7.504, 12.308, 9.106], [6.714, 15.043, 9.106], [3.952, 18.725, 7.27], [10.268, 15.99, 7.27], [3.163, 2.316, 7.27], [9.479, 18.725, 7.27], [4.742, 15.99, 7.27], [2.373, 5.05, 7.27], [8.689, 2.316, 7.27], [1.584, 7.785, 7.27], [7.9, 5.05, 7.27], [0.794, 10.52, 7.27], [7.11, 7.785, 7.27], [0.005, 13.255, 7.27], [6.321, 10.52, 7.27], [5.531, 13.255, 7.27], [6.716, 0.317, 6.962], [1.979, 16.727, 6.962], [5.926, 3.052, 6.962], [1.189, 0.317, 6.962], [7.505, 16.727, 6.962], [5.137, 5.787, 6.962], [0.4, 3.052, 6.962], [4.347, 8.522, 6.962], [10.664, 5.787, 6.962], [3.558, 11.257, 6.962], [9.874, 8.522, 6.962], [2.768, 13.992, 6.962], [9.084, 11.257, 6.962], [8.295, 13.992, 6.962]]}}, {"contact_thickness": "10 planes", "contact_strains": [0.0096, -0.0306], "area_A2": 211.62, "weight": 0.5, "values": {"electron_barrier_eV": 1.642, "hole_barrier_eV": 0.099, "work_function_of_slab_underside_eV": 4.235, "vacuum_level_change_on_adding_sheet_eV": 0.901, "rigid_work_of_separation_J_per_m2": 5.435, "spacing_between_outer_planes_A": 1.509}, "largest_force_eV_per_A": 0.031, "structure_from_learned_potential": {"cell_A": [[11.053, 0.0, 0.0], [0.0, 19.145, 0.0], [0.0, 0.0, 29.025]], "symbols": ["Pt", "Se", "Se", "Pt", "Se", "Se", "Pt", "Se", "Se", "Pt", "Se", "Se", "Pt", "Se", "Se", "Pt", "Se", "Se", "Pt", "Se", "Se", "Pt", "Se", "Se", "Pt", "Se", "Se", "Pt", "Se", "Se", "Pt", "Se", "Se", "Pt", "Se", "Se", "Pt", "Se", "Se", "Pt", "Se", "Se", "Pt", "Se", "Se", "Pt", "Se", "Se", "Pt", "Se", "Se", "Pt", "Se", "Se", "Ti", "Ti", "Ti", "Ti", "Ti", "Ti", "Ti", "Ti", "Ti", "Ti", "Ti", "Ti", "Ti", "Ti", "Ti", "Ti", "Ti", "Ti", "Ti", "Ti", "Ti", "Ti", "Ti", "Ti", "Ti", "Ti", "Ti", "Ti", "Ti", "Ti", "Ti", "Ti", "Ti", "Ti", "Ti", "Ti", "Ti", "Ti", "Ti", "Ti", "Ti", "Ti", "Ti", "Ti", "Ti", "Ti", "Ti", "Ti", "Ti", "Ti", "Ti", "Ti", "Ti", "Ti", "Ti", "Ti", "Ti", "Ti", "Ti", "Ti", "Ti", "Ti", "Ti", "Ti", "Ti", "Ti", "Ti", "Ti", "Ti", "Ti", "Ti", "Ti", "Ti", "Ti", "Ti", "Ti", "Ti", "Ti", "Ti", "Ti", "Ti", "Ti", "Ti", "Ti", "Ti", "Ti", "Ti", "Ti", "Ti", "Ti", "Ti", "Ti", "Ti", "Ti", "Ti", "Ti", "Ti", "Ti", "Ti", "Ti", "Ti", "Ti", "Ti", "Ti", "Ti", "Ti", "Ti", "Ti", "Ti", "Ti", "Ti", "Ti", "Ti", "Ti", "Ti", "Ti", "Ti", "Ti", "Ti", "Ti", "Ti", "Ti", "Ti", "Ti", "Ti", "Ti", "Ti", "Ti", "Ti", "Ti", "Ti", "Ti", "Ti", "Ti", "Ti", "Ti", "Ti", "Ti", "Ti", "Ti"], "positions_A": [[6.828, 12.739, 19.648], [6.723, 14.955, 20.973], [8.89, 13.218, 17.891], [9.947, 12.859, 20.272], [10.588, 15.135, 20.99], [12.299, 13.884, 17.588], [8.5, 16.44, 20.951], [9.233, 18.671, 21.484], [10.464, 17.088, 17.929], [6.878, 18.747, 20.92], [6.242, 20.962, 21.348], [9.004, 20.302, 17.944], [13.644, 12.383, 21.058], [14.01, 14.829, 20.829], [16.279, 13.794, 17.951], [12.291, 15.934, 19.385], [12.354, 18.097, 20.741], [14.181, 16.966, 18.081], [10.606, 19.178, 19.399], [10.618, 21.483, 20.59], [12.445, 20.564, 17.717], [8.877, 22.397, 19.159], [8.556, 24.102, 20.874], [11.215, 23.898, 17.453], [6.728, 25.374, 19.592], [6.675, 27.518, 20.9], [8.572, 26.222, 18.181], [16.006, 15.848, 19.481], [15.802, 17.786, 20.97], [18.091, 17.533, 18.011], [14.16, 19.134, 19.477], [14.255, 21.205, 20.886], [15.813, 20.229, 17.998], [12.499, 22.493, 19.446], [12.409, 24.54, 20.794], [14.413, 23.456, 17.957], [10.479, 25.342, 19.646], [10.555, 27.446, 21.021], [12.825, 26.702, 17.67], [8.578, 28.36, 19.509], [8.327, 30.329, 20.893], [10.456, 29.166, 17.968], [16.024, 22.21, 19.514], [15.953, 24.318, 20.885], [17.833, 23.25, 18.129], [14.221, 25.637, 19.564], [14.233, 27.626, 21.058], [16.125, 26.547, 17.943], [12.409, 29.191, 21.072], [11.445, 31.224, 22.025], [14.306, 29.886, 18.035], [15.952, 28.772, 19.722], [16.043, 30.958, 20.993], [17.738, 29.346, 17.835], [10.287, 2.764, 16.309], [5.833, -0.238, 16.172], [9.376, 5.844, 16.115], [4.894, 2.989, 16.293], [0.021, -0.142, 16.276], [8.589, 8.807, 16.276], [3.797, 6.079, 16.225], [7.858, 11.555, 16.154], [2.959, 9.039, 16.117], [7.047, 13.942, 16.152], [0.98, 11.669, 19.159], [5.824, 16.075, 16.55], [1.954, 11.929, 16.016], [1.064, 16.2, 16.216], [2.04, 3.425, 15.949], [8.319, 0.649, 15.667], [1.133, 6.219, 15.705], [7.634, 3.433, 15.863], [2.997, 0.745, 15.908], [0.274, 8.911, 15.854], [6.62, 6.082, 16.215], [10.47, 11.668, 16.068], [5.756, 8.832, 15.905], [9.936, 14.469, 15.914], [4.855, 11.666, 16.167], [8.715, 17.039, 16.04], [3.581, 14.309, 16.062], [3.556, 17.128, 15.683], [0.791, 1.684, 13.947], [7.107, 18.093, 13.947], [0.002, 4.418, 13.947], [6.318, 1.684, 13.947], [1.581, 18.093, 13.947], [10.265, 7.154, 13.947], [5.528, 4.418, 13.947], [9.476, 9.888, 13.947], [4.739, 7.154, 13.947], [8.686, 12.623, 13.947], [3.949, 9.888, 13.947], [7.897, 15.358, 13.947], [3.16, 12.623, 13.947], [2.37, 15.358, 13.947], [3.555, 2.42, 13.719], [9.871, 18.83, 13.719], [2.765, 5.155, 13.719], [9.081, 2.42, 13.719], [4.344, 18.83, 13.719], [1.976, 7.89, 13.719], [8.292, 5.155, 13.719], [1.186, 10.625, 13.719], [7.502, 7.89, 13.719], [0.397, 13.36, 13.719], [6.713, 10.625, 13.719], [10.66, 16.095, 13.719], [5.923, 13.36, 13.719], [5.134, 16.095, 13.719], [2.372, 0.632, 11.698], [8.688, 17.042, 11.698], [1.582, 3.367, 11.698], [7.898, 0.632, 11.698], [3.161, 17.042, 11.698], [0.793, 6.102, 11.698], [7.109, 3.367, 11.698], [0.003, 8.837, 11.698], [6.319, 6.102, 11.698], [10.267, 11.572, 11.698], [5.53, 8.837, 11.698], [9.477, 14.307, 11.698], [4.74, 11.572, 11.698], [3.951, 14.307, 11.698], [5.135, 1.368, 11.396], [0.398, 17.778, 11.396], [4.346, 4.103, 11.396], [10.662, 1.368, 11.396], [5.925, 17.778, 11.396], [3.556, 6.838, 11.396], [9.872, 4.103, 11.396], [2.767, 9.573, 11.396], [9.083, 6.838, 11.396], [1.977, 12.308, 11.396], [8.293, 9.573, 11.396], [1.188, 15.043, 11.396], [7.504, 12.308, 11.396], [6.714, 15.043, 11.396], [3.952, 18.725, 9.438], [10.268, 15.99, 9.438], [3.163, 2.316, 9.438], [9.479, 18.725, 9.438], [4.742, 15.99, 9.438], [2.373, 5.05, 9.438], [8.689, 2.316, 9.438], [1.584, 7.785, 9.438], [7.9, 5.05, 9.438], [0.794, 10.52, 9.438], [7.11, 7.785, 9.438], [0.005, 13.255, 9.438], [6.321, 10.52, 9.438], [5.531, 13.255, 9.438], [6.716, 0.317, 9.053], [1.979, 16.727, 9.053], [5.926, 3.052, 9.053], [1.189, 0.317, 9.053], [7.505, 16.727, 9.053], [5.137, 5.787, 9.053], [0.4, 3.052, 9.053], [4.347, 8.522, 9.053], [10.664, 5.787, 9.053], [3.558, 11.257, 9.053], [9.874, 8.522, 9.053], [2.768, 13.992, 9.053], [9.084, 11.257, 9.053], [8.295, 13.992, 9.053], [5.533, 17.674, 7.294], [0.796, 14.939, 7.294], [4.743, 1.264, 7.294], [0.006, 17.674, 7.294], [6.322, 14.939, 7.294], [3.954, 3.999, 7.294], [10.27, 1.264, 7.294], [3.164, 6.734, 7.294], [9.48, 3.999, 7.294], [2.375, 9.469, 7.294], [8.691, 6.734, 7.294], [1.585, 12.204, 7.294], [7.901, 9.469, 7.294], [7.112, 12.204, 7.294], [8.296, 18.41, 7.0], [3.559, 15.675, 7.0], [7.507, 2.0, 7.0], [2.77, 18.41, 7.0], [9.086, 15.675, 7.0], [6.717, 4.735, 7.0], [1.98, 2.0, 7.0], [5.928, 7.47, 7.0], [1.191, 4.735, 7.0], [5.138, 10.205, 7.0], [0.401, 7.47, 7.0], [4.349, 12.94, 7.0], [10.665, 10.205, 7.0], [9.876, 12.94, 7.0]]}, "structure_after_dft": {"cell_A": [[11.053, 0.0, 0.0], [0.0, 19.145, 0.0], [0.0, 0.0, 29.025]], "symbols": ["Pt", "Se", "Se", "Pt", "Se", "Se", "Pt", "Se", "Se", "Pt", "Se", "Se", "Pt", "Se", "Se", "Pt", "Se", "Se", "Pt", "Se", "Se", "Pt", "Se", "Se", "Pt", "Se", "Se", "Pt", "Se", "Se", "Pt", "Se", "Se", "Pt", "Se", "Se", "Pt", "Se", "Se", "Pt", "Se", "Se", "Pt", "Se", "Se", "Pt", "Se", "Se", "Pt", "Se", "Se", "Pt", "Se", "Se", "Ti", "Ti", "Ti", "Ti", "Ti", "Ti", "Ti", "Ti", "Ti", "Ti", "Ti", "Ti", "Ti", "Ti", "Ti", "Ti", "Ti", "Ti", "Ti", "Ti", "Ti", "Ti", "Ti", "Ti", "Ti", "Ti", "Ti", "Ti", "Ti", "Ti", "Ti", "Ti", "Ti", "Ti", "Ti", "Ti", "Ti", "Ti", "Ti", "Ti", "Ti", "Ti", "Ti", "Ti", "Ti", "Ti", "Ti", "Ti", "Ti", "Ti", "Ti", "Ti", "Ti", "Ti", "Ti", "Ti", "Ti", "Ti", "Ti", "Ti", "Ti", "Ti", "Ti", "Ti", "Ti", "Ti", "Ti", "Ti", "Ti", "Ti", "Ti", "Ti", "Ti", "Ti", "Ti", "Ti", "Ti", "Ti", "Ti", "Ti", "Ti", "Ti", "Ti", "Ti", "Ti", "Ti", "Ti", "Ti", "Ti", "Ti", "Ti", "Ti", "Ti", "Ti", "Ti", "Ti", "Ti", "Ti", "Ti", "Ti", "Ti", "Ti", "Ti", "Ti", "Ti", "Ti", "Ti", "Ti", "Ti", "Ti", "Ti", "Ti", "Ti", "Ti", "Ti", "Ti", "Ti", "Ti", "Ti", "Ti", "Ti", "Ti", "Ti", "Ti", "Ti", "Ti", "Ti", "Ti", "Ti", "Ti", "Ti", "Ti", "Ti", "Ti", "Ti", "Ti", "Ti", "Ti", "Ti", "Ti"], "positions_A": [[6.953, 12.852, 20.742], [6.357, 15.025, 21.375], [8.942, 13.143, 17.754], [9.842, 12.922, 20.218], [10.596, 15.137, 20.813], [12.294, 14.053, 17.63], [8.389, 16.086, 20.73], [9.245, 18.285, 21.185], [10.54, 17.282, 17.878], [7.006, 18.54, 20.541], [6.795, 20.933, 20.851], [9.202, 20.659, 17.95], [13.697, 12.415, 20.888], [14.012, 14.804, 20.827], [16.355, 13.931, 17.872], [12.378, 15.983, 19.293], [12.466, 18.025, 20.742], [14.375, 17.018, 18.026], [10.706, 19.267, 19.476], [10.689, 21.464, 20.845], [12.53, 20.418, 17.967], [8.683, 22.326, 19.764], [8.294, 24.257, 21.23], [11.146, 23.699, 17.619], [6.747, 25.346, 19.534], [6.698, 27.495, 20.767], [8.635, 26.157, 18.117], [15.999, 15.839, 19.579], [15.81, 17.904, 20.899], [18.328, 17.899, 17.661], [14.216, 19.165, 19.463], [14.207, 21.288, 20.867], [15.862, 20.243, 17.933], [12.511, 22.527, 19.521], [12.696, 24.47, 21.033], [14.388, 23.451, 17.94], [10.459, 25.073, 20.781], [10.474, 27.469, 21.094], [12.852, 26.668, 17.671], [8.659, 28.308, 19.46], [8.497, 30.198, 20.987], [10.474, 29.172, 17.991], [16.084, 22.191, 19.506], [15.966, 24.336, 20.823], [17.944, 23.215, 18.15], [14.266, 25.598, 19.508], [14.295, 27.696, 20.882], [16.136, 26.529, 17.89], [12.39, 29.14, 20.924], [11.49, 31.206, 21.788], [14.246, 29.986, 17.894], [16.013, 28.787, 19.481], [16.003, 30.723, 21.077], [17.824, 29.396, 17.841], [10.196, 2.918, 16.038], [5.691, -0.131, 16.028], [9.424, 5.833, 16.106], [4.845, 3.042, 16.257], [0.068, 0.066, 16.176], [8.493, 8.742, 16.244], [3.757, 6.118, 16.184], [7.763, 11.546, 16.052], [2.904, 9.098, 16.073], [7.154, 14.014, 16.129], [0.948, 11.775, 19.042], [5.834, 16.17, 16.61], [1.892, 12.14, 16.015], [1.091, 16.258, 16.201], [1.928, 3.375, 15.992], [8.238, 0.662, 15.846], [1.051, 6.091, 15.801], [7.542, 3.484, 15.787], [2.919, 0.738, 15.959], [0.205, 8.813, 15.896], [6.684, 6.164, 16.214], [10.454, 11.552, 15.947], [5.707, 8.907, 15.916], [10.107, 14.347, 15.892], [4.883, 11.743, 16.113], [8.907, 16.998, 15.922], [3.663, 14.417, 15.974], [3.53, 17.191, 15.598], [0.791, 1.684, 13.893], [7.107, 18.093, 13.893], [0.002, 4.418, 13.893], [6.318, 1.684, 13.893], [1.581, 18.093, 13.893], [10.265, 7.154, 13.893], [5.528, 4.418, 13.893], [9.476, 9.888, 13.893], [4.739, 7.154, 13.893], [8.686, 12.623, 13.893], [3.949, 9.888, 13.893], [7.897, 15.358, 13.893], [3.16, 12.623, 13.893], [2.37, 15.358, 13.893], [3.555, 2.42, 13.686], [9.871, 18.83, 13.686], [2.765, 5.155, 13.686], [9.081, 2.42, 13.686], [4.344, 18.83, 13.686], [1.976, 7.89, 13.686], [8.292, 5.155, 13.686], [1.186, 10.625, 13.686], [7.502, 7.89, 13.686], [0.397, 13.36, 13.686], [6.713, 10.625, 13.686], [10.66, 16.095, 13.686], [5.923, 13.36, 13.686], [5.134, 16.095, 13.686], [2.372, 0.632, 11.683], [8.688, 17.042, 11.683], [1.582, 3.367, 11.683], [7.898, 0.632, 11.683], [3.161, 17.042, 11.683], [0.793, 6.102, 11.683], [7.109, 3.367, 11.683], [0.003, 8.837, 11.683], [6.319, 6.102, 11.683], [10.267, 11.572, 11.683], [5.53, 8.837, 11.683], [9.477, 14.307, 11.683], [4.74, 11.572, 11.683], [3.951, 14.307, 11.683], [5.135, 1.368, 11.398], [0.398, 17.778, 11.398], [4.346, 4.103, 11.398], [10.662, 1.368, 11.398], [5.925, 17.778, 11.398], [3.556, 6.838, 11.398], [9.872, 4.103, 11.398], [2.767, 9.573, 11.398], [9.083, 6.838, 11.398], [1.977, 12.308, 11.398], [8.293, 9.573, 11.398], [1.188, 15.043, 11.398], [7.504, 12.308, 11.398], [6.714, 15.043, 11.398], [3.952, 18.725, 9.437], [10.268, 15.99, 9.437], [3.163, 2.316, 9.437], [9.479, 18.725, 9.437], [4.742, 15.99, 9.437], [2.373, 5.05, 9.437], [8.689, 2.316, 9.437], [1.584, 7.785, 9.437], [7.9, 5.05, 9.437], [0.794, 10.52, 9.437], [7.11, 7.785, 9.437], [0.005, 13.255, 9.437], [6.321, 10.52, 9.437], [5.531, 13.255, 9.437], [6.716, 0.317, 9.131], [1.979, 16.727, 9.131], [5.926, 3.052, 9.131], [1.189, 0.317, 9.131], [7.505, 16.727, 9.131], [5.137, 5.787, 9.131], [0.4, 3.052, 9.131], [4.347, 8.522, 9.131], [10.664, 5.787, 9.131], [3.558, 11.257, 9.131], [9.874, 8.522, 9.131], [2.768, 13.992, 9.131], [9.084, 11.257, 9.131], [8.295, 13.992, 9.131], [5.533, 17.674, 7.302], [0.796, 14.939, 7.302], [4.743, 1.264, 7.302], [0.006, 17.674, 7.302], [6.322, 14.939, 7.302], [3.954, 3.999, 7.302], [10.27, 1.264, 7.302], [3.164, 6.734, 7.302], [9.48, 3.999, 7.302], [2.375, 9.469, 7.302], [8.691, 6.734, 7.302], [1.585, 12.204, 7.302], [7.901, 9.469, 7.302], [7.112, 12.204, 7.302], [8.296, 18.41, 6.988], [3.559, 15.675, 6.988], [7.507, 2.0, 6.988], [2.77, 18.41, 6.988], [9.086, 15.675, 6.988], [6.717, 4.735, 6.988], [1.98, 2.0, 6.988], [5.928, 7.47, 6.988], [1.191, 4.735, 6.988], [5.138, 10.205, 6.988], [0.401, 7.47, 6.988], [4.349, 12.94, 6.988], [10.665, 10.205, 6.988], [9.876, 12.94, 6.988]]}}], "notes_on_the_results": {"notes": ["in the first cell, the contact's top atoms have rearranged, by up to 3.49 Å over the learned potential's relaxation and DFT's, while the slab's underside was held flat, so the barriers and the step in the vacuum level include any change that this makes in the contact", "in the first cell, the atoms of the sheet's lowest plane lie from 0.75 to 1.72 Å over the contact's top plane, and the barriers are means over places that differ by up to 1.55 eV", "in the second cell, the contact's top atoms have rearranged, by up to 3.04 Å over the learned potential's relaxation and DFT's, while the slab's underside was held flat, so the barriers and the step in the vacuum level include any change that this makes in the contact", "in the second cell, the atoms of the sheet's lowest plane lie from 1.25 to 1.78 Å over the contact's top plane, and the barriers are means over places that differ by up to 1.35 eV", "a bond in the sheet has changed by over 10%, so the barriers only say where the free sheet's edges would lie"]}, "run_times": ["starting structure from the learned potential PET-MAD, 2 runs (166 to 194 atoms): 192 to 260 s each on 16 vCPUs (AMD EPYC).", "r²SCAN+rVV10 relaxation in our DFT code, 6 runs (166 to 194 atoms): 3,778 to 5,729 s each on 60 vCPUs (AMD EPYC, Intel Xeon).", "r²SCAN+rVV10 single point in our DFT code, 2 runs (166 to 194 atoms): 431 to 493 s each on 60 vCPUs (AMD EPYC).", "r²SCAN+rVV10 single points on the whole and its two parts in our DFT code, 2 runs (166 to 194 atoms): 1,453 to 1,671 s each on 60 vCPUs (AMD EPYC)."]}